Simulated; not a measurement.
{"material": "amorphous Si₃₉Al₃₂Sc₂₁La₈ oxynitride with 11% N", "family": "silicate, aluminate and oxynitride glasses", "design": {"Al": 32, "Mg": 0, "Sr": 0, "La": 8, "Y": 0, "Sc": 21, "Ta": 0, "Ti": 0, "nitrogen": 11}, "nominal_atomic_percent": {"Si": 14.96, "Al": 12.28, "Sc": 8.06, "La": 3.07, "O": 54.86, "N": 6.78}, "method": "A learned potential (a NEP fitted to r²SCAN) cooled 16 melts of about 399 atoms from 3665 K at 7 K/ps in LAMMPS. Anions were kept from pairing in the melts, and any percentage of N in the name is of the anions. The densities and neighbours are the potential's, at 300 K, over the 16 that stayed amorphous. The mean coordination counts the anions around a cation, which lie within 2.4 Å of Al, 3.2 Å of La, 2.75 Å of Sc and 2.1 Å of Si, or 0.1 Å more for nitrogen. The neighbours are counted in the same way. The rest are means over small cells, which the potential quenched faster. r²SCAN in the DFT code relaxed the atoms without spin, in a cell whose volume the potential had set, and HSE06 was run on the result. A gap lies between a cell's highest filled and lowest empty levels at Γ, so tail and defect states count. The formation energy is from the elements' crystals and O₂ and N₂ molecules, with no correction. The quench is many orders of magnitude faster than any real melt's, and the glass has no hydrogen or pores, so a deposited film may be denser or lighter. This composition may crystallise, unmix or lose nitrogen when it is really melted.", "check_against_measurements": {"summary": "This method's density was compared with 56 measurements on bulk silicate, aluminate and oxynitride glasses, of which 23 were new after the potential's last refit. It was 4% low on average and 11% low at worst, in the only glass with Ta, and a change between two glasses was off by 3.7% (root mean square). Only one glass had Ti, and every one with nitrogen also had Mg, Sr, Sc, Y or La. The number density is the same quantity over the known mean mass, so it has the same errors. No deposited film was compared, and nor was any gap, formation energy or coordination number.", "properties": {"density": {"bar": "met", "least_change_taken_as_resolved": "8%"}, "number density": {"bar": "met", "least_change_taken_as_resolved": "8%"}}}, "density_g_per_cm3": {"mean": 3.246, "standard_error": 0.009}, "atoms_per_nm3": {"mean": 77.815, "standard_error": 0.208}, "mean_coordination": {"mean": 4.729, "standard_error": 0.011}, "formation_energy_ev_per_atom": {"mean": -2.982, "standard_error": 0.009}, "r2scan_gap_ev": {"mean": 3.649, "standard_error": 0.154}, "hse06_gap_ev": {"mean": 4.747, "standard_error": 0.159}, "each_glass_density_g_per_cm3": [3.228, 3.287, 3.266, 3.234, 3.216, 3.179, 3.307, 3.205, 3.292, 3.262, 3.189, 3.241, 3.278, 3.265, 3.261, 3.234], "neighbours": {"Al": {"O": {"number": 3.769, "distance_angstrom": 1.806}, "N": {"number": 0.489, "distance_angstrom": 1.881}}, "La": {"O": {"number": 6.857, "distance_angstrom": 2.606}, "N": {"number": 0.633, "distance_angstrom": 2.713}}, "Sc": {"O": {"number": 5.245, "distance_angstrom": 2.166}, "N": {"number": 0.489, "distance_angstrom": 2.269}}, "Si": {"O": {"number": 3.229, "distance_angstrom": 1.642}, "N": {"number": 0.778, "distance_angstrom": 1.715}}}, "small_cells": {"asked": 6, "relaxed": 6, "with_hse06": 6, "whose_relaxation_ended_early": 0, "with_crystalline_order": 0}, "run_times": ["a learned potential's quench at 7 K/ps in LAMMPS, 4 melts to a run, 4 runs (399 to 401 atoms): 5,808 to 5,975 s each on 4 vCPUs (AMD EPYC).", "a learned potential's quench of 6 small cells in LAMMPS (81 atoms): 342 s on 4 vCPUs (AMD EPYC).", "r²SCAN relaxation, 6 runs (81 to 83 atoms): 31 to 103 s each on 16 vCPUs (AMD EPYC, Intel Xeon).", "r²SCAN single point, 6 runs (81 to 83 atoms): 6 to 10 s each on 16 vCPUs (AMD EPYC).", "HSE06 single point, 6 runs (81 to 83 atoms): 14 to 35 s each on 16 vCPUs (AMD EPYC, Intel Xeon)."]}